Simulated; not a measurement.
{"formula": "Ag4ICl8", "space_group": "C2/m", "property": "relaxed structure and formation energy", "method": {"name": "r²SCAN+rVV10", "program": "dft"}, "notes": ["A learned potential took the relaxation's first steps, and DFT finished it. No distortion of lower symmetry was looked for, except any that an order of spins or orbitals brings, so the crystal may be unstable against one.", "The values with spin–orbit coupling rest on a further run, with no atom moved and the spins started along c. All the others leave it out.", "The hull is built from a list of measured and predicted phases of these elements, in the same method. Most of those were relaxed by a learned potential and then loosely by DFT, which in a few left the potential's cell as it was.", "In our tests the cohesive energies of 22 transition metals missed by 0.4 eV per atom on average, and a compound carries its elements' errors in proportion.", "The states at the Fermi level are averaged over about 0.1 eV.", "A label such as Ag1 counts that element's sites, in the structure's order.", "The formation energy is relative to fcc Ag, solid I₂ and Cl₂ molecules.", "Our list of phases has no other structure of this formula, so none was compared.", "Without a U, r²SCAN+rVV10 can turn an insulating oxide or halide with moments into a metal.", "r²SCAN+rVV10 can give a metal moments that are too large, or that the real one lacks, and can choose the wrong order."], "caution": "Some of these results are doubtful; see the notes after them.", "values": {"formation_energy_eV_per_atom": -0.521, "energy_above_hull_meV_per_atom": 51, "cohesive_energy_eV_per_atom": 2.42, "band_gap_eV": 0.0, "states_at_fermi_level_per_eV_per_atom": 0.39, "unenhanced_sommerfeld_coefficient_mJ_per_K2_per_mol_of_atoms": 0.92, "density_g_per_cm3": 4.0, "volume_Å3_per_atom": 26.91, "magnetic_order": "antiferromagnetic", "kind_of_order_is_decided_in_this_method": false, "net_moment_μB_per_formula_unit": 0.0, "formation_energy_with_spin_orbit_eV_per_atom": -0.521, "band_gap_with_spin_orbit_eV": 0.0, "states_at_fermi_level_with_spin_orbit_per_eV_per_atom": 0.4, "dimensions_of_bonding": 3, "is_polar": false, "nearest_neighbours_Å": {"Ag–Cl": 2.43, "I–Cl": 2.56}, "neighbours": {"Ag1": "6 Cl (2 at 2.59 and 4 at 2.84 Å) [AgCl₆ octahedron, angles 80 to 100°]", "Ag2": "6 Cl (2 at 2.43 and 4 at 2.84 Å, the nearest two 180° apart) [AgCl₆ octahedron, uneven bonds, angles 80 to 100°]", "Ag3": "6 Cl (2 at 2.52, 2 at 2.60 and 2 at 2.99 Å) [AgCl₆ octahedron, uneven bonds, angles 84 to 96°]", "I": "4 Cl at 2.56 Å [ICl₄ square]", "Cl1 and Cl2": "3 Ag at 2.43 to 2.60 Å", "Cl3": "1 I at 2.56 Å and 3 Ag (2 at 2.84 and 1 at 2.99 Å)"}, "shortest_distances_of_other_pairs_Å": {"Ag–Ag": 3.64}, "lowest_mixture_of_other_formulas": [{"formula": "Ag3Cl4", "space_group": "P-1", "share_of_atoms": 0.718, "formation_energy_eV_per_atom": -0.66, "structure_is_by_analogy": true}, {"formula": "ICl3", "space_group": "P-1", "share_of_atoms": 0.256, "formation_energy_eV_per_atom": -0.355, "structure_is_from": "the Materials Project"}, {"formula": "ICl", "space_group": "P2_1/c", "share_of_atoms": 0.026, "formation_energy_eV_per_atom": -0.251, "structure_is_from": "the Materials Project"}], "energy_above_that_mixture_meV_per_atom": 51}, "structure": {"cell": {"a": 13.728, "b": 7.288, "c": 7.94, "beta": 118.27}, "sites": [["Ag", "2a", 0, 0, 0], ["Ag", "2b", 0, 0.5, 0], ["Ag", "4e", 0.25, 0.25, 0], ["I", "2c", 0, 0, 0.5], ["Cl", "4i", 0.2142, 0, 0.184], ["Cl", "4i", 0.2997, 0, 0.8197], ["Cl", "8j", 0.0073, 0.2503, 0.7314]], "relaxed_in": "r²SCAN+rVV10", "before_relaxation": {"source": "a calculated one from the Alexandria database", "space_group": "C2/m", "cell": {"a": 14.139, "b": 7.643, "c": 8.172, "beta": 113.43}, "sites": [["Ag", "2a", 0, 0, 0], ["Ag", "2b", 0, 0.5, 0], ["Ag", "4e", 0.25, 0.25, 0], ["I", "2c", 0, 0, 0.5], ["Cl", "4i", 0.196, 0, 0.1533], ["Cl", "4i", 0.3142, 0, 0.8466], ["Cl", "8j", 0.0227, 0.2373, 0.7336]]}}, "notes_on_the_results": {"notes": ["Through its 6 Cl, Ag1 shares edges with 6 Ag and 2 I. Through its 6 Cl, Ag2 shares edges with 6 Ag, and corners with 4 I. Through its 6 Cl, Ag3 shares edges with 6 Ag, and corners with 2 I. Through its 4 Cl, I shares edges with 2 Ag, and corners with 8 Ag.", "The magnetic order is undecided, since the lowest states are too close to rank with confidence.", "Its Fermi level lies about 0.2 eV below a gap of about 0.8 eV, with 2 holes between them for every 26 atoms."], "on_the_method": {"known_error": "On compounds with a large volume per atom in our tests, it missed measured formation enthalpies by 0.06 eV per atom and volumes by 1.7% on average. Its competing phases and elements may have used any of our builds. Put on one zero, their energies agreed within 0.13 meV per atom in nine of ten, but about one magnetic run in fifty ended in another state."}}, "run_times": {"relaxation_and_ground_state": ["The learned potential PET-MAD, first guess at the structure, which DFT may not use (13 atoms): 14 s on 4 vCPUs (AMD EPYC).", "r²SCAN+rVV10 single point, 2 runs (13 atoms): 10 s (60 k-points, light settings) and 14 s (3×3×3 k-mesh, spin-polarised) on 4 vCPUs (AMD EPYC).", "r²SCAN+rVV10 single point, 20 runs (spin-polarised): from 8 s (13 atoms, 60 k-points, light settings) to 79 s (26 atoms, 144 k-points) on 16 vCPUs (Intel Xeon), summing to 6.5 min.", "r²SCAN+rVV10 relaxation, 2 runs (13 atoms, 120 k-points, spin-polarised): 24 s (2 steps) and 64 s (10 steps) on 16 vCPUs (Intel Xeon).", "r²SCAN+rVV10 single point with band energies (26 atoms, 144 k-points, bands at 124 k-points, spin-polarised): 3.4 min on 16 vCPUs (Intel Xeon).", "r²SCAN+rVV10 single point with density of states (26 atoms, 24 k-points, 192-point k-mesh for the density of states, spin-polarised): 56 s on 16 vCPUs (Intel Xeon).", "r²SCAN+rVV10+SOC single point with density of states (26 atoms, 24 k-points, 192-point k-mesh for the density of states): 4.0 min on 16 vCPUs (Intel Xeon).", "Together these used 4.4 vCPU-hours."]}}